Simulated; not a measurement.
{"series": "Responses to fields and strains: Hf0.5Zr0.5O2 with 2 X on cation sites, in a cell of 32 formula units, as a (001) film at -2% strain", "what_changes": "the element X", "about": "These values are gathered from the members' own records, and the series may have further members that aren't given here. A pair of members is compared in the methods that have both. The methods disagree on it if two put it in opposite orders, each by more than any stated margin, and it's otherwise too close to tell if one is within that margin. Signs are counted likewise. A percentage is null where the mean size is within the margin. Agreement between methods doesn't show that they're right.", "quantities": [{"quantity": "the polar phase's static permittivity normal to the film", "methods_and_checks": ["DFT, for one domain at 0 K, from structures that the learned potential PET-MAD proposed. Each functional has its own relaxations. Against measurements, the static permittivity of stress-free cells in r²SCAN+rVV10 had errors of −31 to +145% (8 values) in HfO2 and its alloys and −11 to +27% (6 values) in ZrO2 and its alloys."], "members": [{"member": "Si", "r²SCAN+rVV10": 28.7, "r²SCAN": 29.0, "PBEsol": 31.3, "LDA": 28.8}, {"member": "Ge", "r²SCAN+rVV10": 25.1, "r²SCAN": 26.0, "PBEsol": 25.8, "LDA": 24.4}, {"member": "Ce", "r²SCAN+rVV10": 24.7, "r²SCAN": 25.2, "PBEsol": 25.7, "LDA": 24.5}, {"member": "Ti", "r²SCAN+rVV10": 24.5, "r²SCAN": 25.4, "PBEsol": 25.2, "LDA": 23.5}, {"member": "Sn", "r²SCAN+rVV10": 22.9, "r²SCAN": 23.6, "PBEsol": 23.7, "LDA": 22.4}], "agreement": {"margin": 0.3, "all methods": {"on_each_member's_sign": {"agree": 5, "disagree": 0}, "on_each_pair's_order": {"agree": 8, "disagree": 0, "too_close_to_tell": 2}}, "r²SCAN against r²SCAN+rVV10": {"on_each_member's_sign": {"agree": 5, "disagree": 0}, "on_each_pair's_order": {"agree": 9, "disagree": 0, "too_close_to_tell": 1}, "mean_difference": 0.66, "mean_absolute_difference_as_percent_of_the_mean_size": 2.6, "mean_absolute_difference_in_changes_between_members_as_percent_of_their_mean_size": 13.1}, "PBEsol against r²SCAN+rVV10": {"on_each_member's_sign": {"agree": 5, "disagree": 0}, "on_each_pair's_order": {"agree": 8, "disagree": 0, "too_close_to_tell": 2}, "mean_difference": 1.16, "mean_absolute_difference_as_percent_of_the_mean_size": 4.6, "mean_absolute_difference_in_changes_between_members_as_percent_of_their_mean_size": 33.6}, "LDA against r²SCAN+rVV10": {"on_each_member's_sign": {"agree": 5, "disagree": 0}, "on_each_pair's_order": {"agree": 8, "disagree": 0, "too_close_to_tell": 2}, "mean_difference": -0.46, "mean_absolute_difference_as_percent_of_the_mean_size": 2.0, "mean_absolute_difference_in_changes_between_members_as_percent_of_their_mean_size": 22.1}}}, {"quantity": "the polar phase's e33, in C/m²", "methods_and_checks": ["DFT, for one domain at 0 K, from structures that the learned potential PET-MAD proposed. Each functional has its own relaxations. Signs are for an axis along the polarisation, as counted from the fluorite structure. This quantity wasn't checked against measurements in HfO2 or ZrO2."], "members": [{"member": "Si", "r²SCAN+rVV10": -1.21, "r²SCAN": -1.14, "PBEsol": -1.41, "LDA": -1.49}, {"member": "Ge", "r²SCAN+rVV10": -1.16, "r²SCAN": -1.05, "PBEsol": -1.07, "LDA": -1.26}, {"member": "Ce", "r²SCAN+rVV10": -0.99, "r²SCAN": -0.78, "PBEsol": -0.91, "LDA": -1.15}, {"member": "Ti", "r²SCAN+rVV10": -0.87, "r²SCAN": -0.75, "PBEsol": -0.78, "LDA": -0.99}, {"member": "Sn", "r²SCAN+rVV10": -1.02, "r²SCAN": -0.9, "PBEsol": -0.94, "LDA": -1.13}], "agreement": {"margin": 0.015, "all methods": {"on_each_member's_sign": {"agree": 5, "disagree": 0}, "on_each_pair's_order": {"agree": 9, "disagree": 1}}, "r²SCAN against r²SCAN+rVV10": {"on_each_member's_sign": {"agree": 5, "disagree": 0}, "on_each_pair's_order": {"agree": 10, "disagree": 0}, "mean_difference": 0.126, "mean_absolute_difference_as_percent_of_the_mean_size": 12.0, "mean_absolute_difference_in_changes_between_members_as_percent_of_their_mean_size": 34.1}, "PBEsol against r²SCAN+rVV10": {"on_each_member's_sign": {"agree": 5, "disagree": 0}, "on_each_pair's_order": {"agree": 10, "disagree": 0}, "mean_difference": 0.028, "mean_absolute_difference_as_percent_of_the_mean_size": 10.3, "mean_absolute_difference_in_changes_between_members_as_percent_of_their_mean_size": 69.4}, "LDA against r²SCAN+rVV10": {"on_each_member's_sign": {"agree": 5, "disagree": 0}, "on_each_pair's_order": {"agree": 9, "disagree": 1}, "mean_difference": -0.154, "mean_absolute_difference_as_percent_of_the_mean_size": 14.7, "mean_absolute_difference_in_changes_between_members_as_percent_of_their_mean_size": 48.2}}}, {"quantity": "the polar phase's d33 with its plane clamped, in pm/V", "methods_and_checks": ["DFT, for one domain at 0 K, from structures that the learned potential PET-MAD proposed. Each functional has its own relaxations. Signs are for an axis along the polarisation, as counted from the fluorite structure. This quantity wasn't checked against measurements in HfO2 or ZrO2."], "members": [{"member": "Si", "note": "Its own record lists a doubt. The polar phase's softest strain has a modulus of 47 GPa in r²SCAN+rVV10, 43 GPa in r²SCAN, 70 GPa in PBEsol and 85 GPa in LDA, so the constants d that involve it are uncertain.", "r²SCAN+rVV10": -3.37, "r²SCAN": -3.07, "PBEsol": -3.55, "LDA": -3.52}, {"member": "Ge", "r²SCAN+rVV10": -2.75, "r²SCAN": -2.49, "PBEsol": -2.64, "LDA": -2.98}, {"member": "Ce", "r²SCAN+rVV10": -2.44, "r²SCAN": -1.9, "PBEsol": -2.29, "LDA": -2.79}, {"member": "Ti", "r²SCAN+rVV10": -2.08, "r²SCAN": -1.8, "PBEsol": -1.94, "LDA": -2.36}, {"member": "Sn", "r²SCAN+rVV10": -2.43, "r²SCAN": -2.14, "PBEsol": -2.34, "LDA": -2.7}], "agreement": {"margin": 0.05, "all methods": {"on_each_member's_sign": {"agree": 5, "disagree": 0}, "on_each_pair's_order": {"agree": 9, "disagree": 1}}, "r²SCAN against r²SCAN+rVV10": {"on_each_member's_sign": {"agree": 5, "disagree": 0}, "on_each_pair's_order": {"agree": 9, "disagree": 0, "too_close_to_tell": 1}, "mean_difference": 0.334, "mean_absolute_difference_as_percent_of_the_mean_size": 12.8, "mean_absolute_difference_in_changes_between_members_as_percent_of_their_mean_size": 20.0}, "PBEsol against r²SCAN+rVV10": {"on_each_member's_sign": {"agree": 5, "disagree": 0}, "on_each_pair's_order": {"agree": 9, "disagree": 0, "too_close_to_tell": 1}, "mean_difference": 0.062, "mean_absolute_difference_as_percent_of_the_mean_size": 5.1, "mean_absolute_difference_in_changes_between_members_as_percent_of_their_mean_size": 24.5}, "LDA against r²SCAN+rVV10": {"on_each_member's_sign": {"agree": 5, "disagree": 0}, "on_each_pair's_order": {"agree": 9, "disagree": 0, "too_close_to_tell": 1}, "mean_difference": -0.256, "mean_absolute_difference_as_percent_of_the_mean_size": 9.8, "mean_absolute_difference_in_changes_between_members_as_percent_of_their_mean_size": 15.5}}}, {"quantity": "the tetragonal phase's static permittivity normal to the film, with its fourfold axis along the film's normal", "methods_and_checks": ["DFT, for one domain at 0 K, from structures that the learned potential PET-MAD proposed. Each functional has its own relaxations. Against measurements, the static permittivity of stress-free cells in r²SCAN+rVV10 had errors of −31 to +145% (8 values) in HfO2 and its alloys and −11 to +27% (6 values) in ZrO2 and its alloys."], "members": [{"member": "Si", "note": "In every method the tetragonal cell has distorted with the cell's own period, and only 27 to 43% of the Hf and Zr that could have eight bonds keep them. That can halve its permittivity.", "r²SCAN+rVV10": 20.0, "r²SCAN": 20.6, "PBEsol": 20.9, "LDA": 20.2}, {"member": "Sn", "note": "In r²SCAN+rVV10, r²SCAN and PBEsol the tetragonal cell has distorted with the cell's own period, and only 40 to 73% of the Hf and Zr that could have eight bonds keep them. That can halve its permittivity. The other methods are in a less distorted form.", "r²SCAN+rVV10": 17.6, "r²SCAN": 17.7, "PBEsol": 18.8, "LDA": 22.3}], "agreement": {"margin": 0.2, "all methods": {"on_each_member's_sign": {"agree": 2, "disagree": 0}, "on_each_pair's_order": {"agree": 0, "disagree": 1}}, "r²SCAN against r²SCAN+rVV10": {"on_each_member's_sign": {"agree": 2, "disagree": 0}, "on_each_pair's_order": {"agree": 1, "disagree": 0}, "mean_difference": 0.35, "mean_absolute_difference_as_percent_of_the_mean_size": 1.9, "mean_absolute_difference_in_changes_between_members_as_percent_of_their_mean_size": 20.8}, "PBEsol against r²SCAN+rVV10": {"on_each_member's_sign": {"agree": 2, "disagree": 0}, "on_each_pair's_order": {"agree": 1, "disagree": 0}, "mean_difference": 1.05, "mean_absolute_difference_as_percent_of_the_mean_size": 5.6, "mean_absolute_difference_in_changes_between_members_as_percent_of_their_mean_size": 12.5}, "LDA against r²SCAN+rVV10": {"on_each_member's_sign": {"agree": 2, "disagree": 0}, "on_each_pair's_order": {"agree": 0, "disagree": 1}, "mean_difference": 2.45, "mean_absolute_difference_as_percent_of_the_mean_size": 13.0, "mean_absolute_difference_in_changes_between_members_as_percent_of_their_mean_size": 187.5}}}, {"quantity": "the monoclinic phase's static permittivity normal to the film, with its long axis (when stress-free) along the film's normal and its twofold axis in the film's plane", "methods_and_checks": ["DFT, for one domain at 0 K, from structures that the learned potential PET-MAD proposed. Each functional has its own relaxations. Against measurements, the static permittivity of stress-free cells in r²SCAN+rVV10 had errors of −31 to +145% (8 values) in HfO2 and its alloys and −11 to +27% (6 values) in ZrO2 and its alloys."], "members": [{"member": "Si", "note": "In every method the monoclinic cell lies 30 to 33% of the way from the pure phase to the tetragonal phase, so its permittivity can be far from an undistorted one's.", "r²SCAN+rVV10": 17.3, "r²SCAN": 17.4, "PBEsol": 17.8, "LDA": 16.8}, {"member": "Ge", "r²SCAN+rVV10": 15.4, "r²SCAN": 15.7, "PBEsol": 16.0, "LDA": 15.2}, {"member": "Ce", "r²SCAN+rVV10": 16.1, "r²SCAN": 16.3, "PBEsol": 16.6, "LDA": 15.8}, {"member": "Ti", "r²SCAN+rVV10": 15.8, "r²SCAN": 16.1, "PBEsol": 16.3, "LDA": 15.5}, {"member": "Sn", "r²SCAN+rVV10": 15.2, "r²SCAN": 15.4, "PBEsol": 15.7, "LDA": 15.0}], "agreement": {"margin": 0.2, "all methods": {"on_each_member's_sign": {"agree": 5, "disagree": 0}, "on_each_pair's_order": {"agree": 8, "disagree": 0, "too_close_to_tell": 2}}, "r²SCAN against r²SCAN+rVV10": {"on_each_member's_sign": {"agree": 5, "disagree": 0}, "on_each_pair's_order": {"agree": 8, "disagree": 0, "too_close_to_tell": 2}, "mean_difference": 0.22, "mean_absolute_difference_as_percent_of_the_mean_size": 1.4, "mean_absolute_difference_in_changes_between_members_as_percent_of_their_mean_size": 10.2}, "PBEsol against r²SCAN+rVV10": {"on_each_member's_sign": {"agree": 5, "disagree": 0}, "on_each_pair's_order": {"agree": 9, "disagree": 0, "too_close_to_tell": 1}, "mean_difference": 0.52, "mean_absolute_difference_as_percent_of_the_mean_size": 3.3, "mean_absolute_difference_in_changes_between_members_as_percent_of_their_mean_size": 4.1}, "LDA against r²SCAN+rVV10": {"on_each_member's_sign": {"agree": 5, "disagree": 0}, "on_each_pair's_order": {"agree": 9, "disagree": 0, "too_close_to_tell": 1}, "mean_difference": -0.3, "mean_absolute_difference_as_percent_of_the_mean_size": 1.9, "mean_absolute_difference_in_changes_between_members_as_percent_of_their_mean_size": 14.3}}}, {"quantity": "the tetragonal phase's static permittivity normal to the film, with its fourfold axis in the film's plane", "methods_and_checks": ["DFT, for one domain at 0 K, from structures that the learned potential PET-MAD proposed. Each functional has its own relaxations. Against measurements, the static permittivity of stress-free cells in r²SCAN+rVV10 had errors of −31 to +145% (8 values) in HfO2 and its alloys and −11 to +27% (6 values) in ZrO2 and its alloys."], "members": [{"member": "Ge", "r²SCAN+rVV10": 52.5, "r²SCAN": 66.9, "PBEsol": 53.6, "LDA": 40.9}, {"member": "Ce", "r²SCAN+rVV10": 53.6, "r²SCAN": 64.6, "PBEsol": 56.4, "LDA": 42.8}, {"member": "Ti", "note": "In r²SCAN the tetragonal cell has distorted with the cell's own period, and only 33% of the Hf and Zr that could have eight bonds keep them. That can halve its permittivity. The other methods are in a less distorted form.", "r²SCAN+rVV10": 64.7, "r²SCAN": 32.2, "PBEsol": 66.4, "LDA": 50.8}], "agreement": {"margin": 0.4, "all methods": {"on_each_member's_sign": {"agree": 3, "disagree": 0}, "on_each_pair's_order": {"agree": 0, "disagree": 3}}, "r²SCAN against r²SCAN+rVV10": {"on_each_member's_sign": {"agree": 3, "disagree": 0}, "on_each_pair's_order": {"agree": 0, "disagree": 3}, "mean_difference": -2.37, "mean_absolute_difference_as_percent_of_the_mean_size": 33.9, "mean_absolute_difference_in_changes_between_members_as_percent_of_their_mean_size": 384.4}, "PBEsol against r²SCAN+rVV10": {"on_each_member's_sign": {"agree": 3, "disagree": 0}, "on_each_pair's_order": {"agree": 3, "disagree": 0}, "mean_difference": 1.87, "mean_absolute_difference_as_percent_of_the_mean_size": 3.3, "mean_absolute_difference_in_changes_between_members_as_percent_of_their_mean_size": 13.9}, "LDA against r²SCAN+rVV10": {"on_each_member's_sign": {"agree": 3, "disagree": 0}, "on_each_pair's_order": {"agree": 3, "disagree": 0}, "mean_difference": -12.1, "mean_absolute_difference_as_percent_of_the_mean_size": 21.3, "mean_absolute_difference_in_changes_between_members_as_percent_of_their_mean_size": 25.4}}}]}